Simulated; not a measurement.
{"material": "amorphous Al₇₄Y₁₆B₁₀ oxynitride with 49% N", "family": "silicate glasses and oxynitrides", "design": {"base": "Al", "second": "Y", "second_percent": 16, "third": "B", "third_percent": 10, "fourth": null, "fourth_percent": 0, "nitrogen": 49}, "nominal_atomic_percent": {"Al": 33.56, "B": 4.54, "N": 26.78, "O": 27.87, "Y": 7.26}, "method": "One cell of this glass, which learned potentials quenched from the melt and DFT then relaxed. One cell's values scatter about the glass's. Springs kept the hot anions from pairing. So fast a quench leaves more disorder than a real glass has, and the composition may really crystallise or unmix. VASP then calculated the cells in r²SCAN+rVV10 at one k-point, without spin. A cell counts as relaxed if no force is over 0.15 eV/Å. A learned potential proposes how the ions follow a strain or a field, and directions in which it slides are pinned. That can leave one cell's modulus a fifth too high. The moduli are Voigt's averages, an upper bound. Neighbours are counted within 1.32 times the cation's usual distance to its three nearest anions, and their means are over the cations. The mean bond length averages each kind of bond's median. The formation energy is from the elements' crystals and molecules, whose runs had their own cutoff and k-meshes, with no correction. The electrons' responses are plain r²SCAN's. The spectrum is of independent electrons on a finer mesh, with the empty bands raised by HSE06's shift. Tauc's line is fitted where α is 30,000 to 200,000 per cm, and no gap is given where it ends well below the cells' lowest transitions. The index is at 633 nm, from ε∞ in a finite field, with that spectrum's dispersion.", "check_against_measurements": {"summary": "Against measurements on dense films and bulk glasses of oxides and oxynitrides, this method's mean error, and its root-mean-square error in a change, were: density 1% low and 5% (45 cases); Young's modulus 18% low and 21% (29 cases); index 1% high and 3% (34 cases); dielectric constant κ 3% low and 37% (76 cases); Tauc gap 13% low and 23% (31 cases, and 1 with no value). Over amorphous materials of all sorts, they were 1% high and 2% for 50 bond lengths, and 1% high and 13% for 53 coordination numbers. No formation energy or thermal conductivity was compared.", "properties": {"density": {"bar": "met", "least_change_taken_as_resolved": "12%"}, "Young's modulus": {"bar": "missed, with an error in a change of 21% (23% among films), against a bar of 11% and 64% for predicting no change", "least_change_taken_as_resolved": "26%"}, "refractive index": {"bar": "missed, with an error in a change of 4.1% among films, against a bar of 3.5% and 19% for predicting no change", "least_change_taken_as_resolved": "7%"}, "dielectric constant κ": {"bar": "missed, with an error in a change of 37% (45% among films), against a bar of 15% and 90% for predicting no change", "least_change_taken_as_resolved": "57%"}, "Tauc gap": {"bar": "missed, with an error in a change of 23%, against a bar of 9% and 39% for predicting no change", "least_change_taken_as_resolved": "26%"}, "mean bond length": {"bar": "missed, with an error in a change of 2.7% among films, against a bar of 2% and 22% for predicting no change", "least_change_taken_as_resolved": "4%"}, "mean coordination number": {"bar": "missed, with an error in a change of 13% (15% among films), against a bar of 10% and 69% for predicting no change", "least_change_taken_as_resolved": "17%"}}}, "caution": "Some of these results are doubtful; see the notes after them.", "atoms_in_the_cell": {"Al": 33, "B": 4, "N": 26, "O": 27, "Y": 7}, "density_g_per_cm3": 3.232, "youngs_modulus_gpa": 114.296, "mean_coordination": 4.227, "mean_bond_length_angstrom": 1.921, "formation_energy_ev_per_atom": -2.236, "bulk_modulus_gpa": 93.238, "shear_modulus_gpa": 44.106, "failures": [], "structure_from_the_learned_potential": {"cubic_cell_side_angstrom": 10.664, "positions_angstrom": {"Al": [[1.441, 6.98, 8.111], [0.1, 0.826, 0.278], [5.815, 3.26, 8.12], [4.106, 2.038, 2.172], [10.063, 3.596, 0.728], [1.195, 9.469, 2.501], [9.222, 1.331, 2.968], [7.657, 4.951, 10.371], [8.991, 9.714, 10.48], [9.394, 6.206, 7.916], [2.262, 9.654, 5.401], [7.73, 2.004, 6.046], [10.241, 0.721, 6.083], [3.336, 6.927, 5.434], [7.778, 9.756, 5.233], [0.505, 4.93, 2.76], [1.075, 4.781, 6.475], [0.788, 10.414, 8.221], [6.587, 1.23, 3.381], [1.285, 1.311, 3.391], [4.588, 4.268, 10.644], [3.789, 4.868, 2.878], [8.73, 8.865, 2.957], [3.422, 9.889, 8.163], [7.731, 7.57, 9.226], [7.676, 2.007, 0.476], [6.039, 6.506, 1.407], [10.04, 3.448, 4.577], [1.852, 5.495, 0.383], [7.832, 4.118, 2.619], [1.391, 8.638, 10.274], [5.642, 3.81, 4.754], [3.544, 4.528, 6.214]], "B": [[10.365, 6.247, 10.469], [5.097, 1.779, 10.065], [5.374, 8.39, 9.738], [4.926, 9.067, 6.116]], "N": [[6.093, 7.412, 10.301], [0.04, 5.289, 0.86], [5.992, 4.558, 9.465], [4.346, 2.467, 0.411], [9.074, 6.424, 9.834], [0.339, 5.063, 4.683], [0.094, 9.918, 9.929], [7.932, 10.559, 3.452], [4.925, 7.653, 5.993], [3.741, 9.884, 6.387], [1.007, 6.853, 9.992], [8.411, 8.114, 4.64], [5.284, 4.172, 6.609], [3.95, 5.384, 4.578], [9.843, 3.523, 2.653], [7.417, 5.372, 1.435], [8.591, 3.37, 10.332], [4.878, 9.442, 9.147], [2.514, 6.037, 6.908], [8.469, 0.352, 6.345], [4.758, 1.85, 8.667], [7.607, 2.278, 2.299], [10.555, 4.786, 7.831], [5.892, 7.798, 2.667], [10.516, 1.617, 4.475], [7.62, 6.679, 7.604]], "O": [[2.446, 2.254, 2.639], [2.103, 9.015, 1.136], [7.903, 9.334, 9.183], [10.503, 8.54, 3.018], [6.391, 2.103, 4.919], [10.58, 7.417, 7.257], [5.115, 0.624, 2.629], [0.769, 10.029, 6.374], [0.058, 1.332, 7.733], [8.939, 3.238, 5.925], [2.18, 5.185, 2.169], [4.769, 3.354, 3.195], [2.054, 7.991, 4.82], [2.109, 8.661, 8.558], [2.931, 4.611, 9.987], [1.974, 10.399, 3.811], [0.214, 0.506, 2.057], [8.327, 8.914, 1.221], [8.954, 0.766, 0.301], [7.07, 4.686, 4.15], [0.569, 2.453, 10.528], [6.339, 1.088, 10.391], [7.283, 2.322, 7.74], [6.172, 9.754, 6.074], [2.321, 0.457, 8.747], [4.574, 5.438, 1.352], [2.253, 3.4, 6.696]], "Y": [[10.524, 7.415, 5.05], [6.084, 9.544, 1.558], [9.45, 2.996, 8.257], [5.551, 6.201, 7.813], [2.515, 2.604, 8.884], [6.58, 0.153, 8.103], [6.545, 6.856, 4.56]]}}, "structure_relaxed_by_dft": {"cubic_cell_side_angstrom": 10.652, "positions_angstrom": {"Al": [[1.437, 6.956, 8.103], [0.109, 0.82, 0.266], [5.796, 3.251, 8.113], [4.102, 2.035, 2.185], [10.043, 3.583, 0.721], [1.215, 9.463, 2.486], [9.196, 1.349, 2.956], [7.636, 4.945, 10.362], [8.989, 9.7, 10.465], [9.381, 6.201, 7.92], [2.267, 9.651, 5.384], [7.722, 2.007, 6.046], [10.233, 0.724, 6.069], [3.323, 6.909, 5.43], [7.774, 9.75, 5.219], [0.5, 4.916, 2.752], [1.056, 4.768, 6.463], [0.784, 10.393, 8.202], [6.569, 1.235, 3.388], [1.284, 1.311, 3.378], [4.576, 4.265, 10.638], [3.784, 4.865, 2.879], [8.749, 8.866, 2.949], [3.418, 9.88, 8.142], [7.723, 7.559, 9.234], [7.656, 1.987, 0.472], [6.022, 6.514, 1.417], [10.027, 3.441, 4.563], [1.847, 5.49, 0.391], [7.807, 4.116, 2.609], [1.414, 8.629, 10.25], [5.628, 3.817, 4.755], [3.529, 4.512, 6.203]], "B": [[10.351, 6.242, 10.468], [5.082, 1.762, 10.064], [5.364, 8.393, 9.733], [4.92, 9.062, 6.098]], "N": [[6.09, 7.429, 10.314], [0.038, 5.276, 0.864], [5.976, 4.55, 9.457], [4.356, 2.465, 0.426], [9.063, 6.424, 9.833], [0.336, 5.059, 4.669], [0.101, 9.899, 9.905], [7.922, 10.55, 3.44], [4.904, 7.642, 6.003], [3.751, 9.894, 6.367], [1.008, 6.847, 9.986], [8.416, 8.112, 4.627], [5.269, 4.171, 6.612], [3.958, 5.371, 4.584], [9.822, 3.51, 2.648], [7.403, 5.383, 1.435], [8.562, 3.364, 10.323], [4.872, 9.424, 9.108], [2.503, 6.011, 6.899], [8.465, 0.353, 6.343], [4.743, 1.845, 8.667], [7.584, 2.275, 2.29], [10.542, 4.782, 7.837], [5.857, 7.806, 2.678], [10.491, 1.609, 4.455], [7.601, 6.666, 7.609]], "O": [[2.44, 2.274, 2.638], [2.136, 9.025, 1.115], [7.905, 9.319, 9.168], [10.514, 8.526, 3.003], [6.383, 2.107, 4.924], [10.56, 7.41, 7.267], [5.101, 0.618, 2.639], [0.768, 10.012, 6.357], [0.078, 1.339, 7.71], [8.941, 3.229, 5.916], [2.175, 5.175, 2.173], [4.771, 3.353, 3.194], [2.06, 7.983, 4.821], [2.122, 8.636, 8.534], [2.922, 4.605, 9.973], [1.981, 10.392, 3.797], [0.239, 0.5, 2.039], [8.335, 8.901, 1.22], [8.952, 0.766, 0.292], [7.065, 4.684, 4.148], [0.561, 2.45, 10.493], [6.323, 1.043, 10.389], [7.268, 2.321, 7.738], [6.176, 9.733, 6.055], [2.317, 0.449, 8.74], [4.568, 5.434, 1.353], [2.237, 3.381, 6.658]], "Y": [[10.516, 7.418, 5.057], [6.09, 9.55, 1.567], [9.438, 2.985, 8.259], [5.53, 6.205, 7.817], [2.497, 2.597, 8.844], [6.583, 0.147, 8.092], [6.542, 6.857, 4.563]]}}, "notes_on_the_results": {"known_limit": "Over the 6 cells of amorphous Al₇₄Y₁₆B₁₀ oxynitride with 49% N, 5 of the 26 B atoms have only two neighbours. The learned potential's fast quench often leaves such atoms, so boron's coordination here, and the properties that depend on it, needn't be a real glass's."}, "run_times": ["melt and quench on the learned potential PET-MAD-S 1.6 (with VASP's single points, to correct its pressure), 6 runs (97 atoms): 5,941 to 8,446 s each on 4 vCPUs (AMD EPYC).", "r²SCAN+rVV10 relaxation in VASP, 6 runs (97 atoms): 271 to 492 s each on 16 vCPUs (AMD EPYC).", "r²SCAN response to a field in VASP, 4 runs (97 atoms): 723 to 1,318 s each on 16 vCPUs (AMD EPYC, Intel Xeon).", "r²SCAN+rVV10 force constants in VASP, 4 runs (97 atoms): 376 to 668 s each on 16 vCPUs (AMD EPYC, Intel Xeon).", "r²SCAN+rVV10 elastic constants in VASP, 6 runs (97 atoms): 492 to 948 s each on 16 vCPUs (AMD EPYC, Intel Xeon).", "HSE06 levels in VASP, 4 runs (97 atoms): 125 to 189 s each on 16 vCPUs (AMD EPYC, Intel Xeon).", "r²SCAN optical spectrum in VASP, 4 runs (97 atoms): 382 to 626 s each on 16 vCPUs (AMD EPYC)."]}